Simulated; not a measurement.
{"formula": "Cu2FeGa", "space_group": "P4/mmm", "property": "orbital make-up of the electronic states", "method": {"name": "r²SCAN, with Löwdin's projections of the states", "program": "our DFT code", "known_error": "In our tests on 61 crystals, our DFT code and VASP agreed within 0.05 eV on a centre and 1 point on a share nine times in ten, but another choice of orbitals often changes a share by 10 to 60% of itself, and typically moves a centre by 0.1 eV, or by 0.3 for an early metal's d and 0.7 for a metal's p."}, "notes": ["Our DFT code projects the states on free atoms' orbitals, made orthogonal by Löwdin's method, and our own script averages over energy, so counts and shares are approximate.", "A shell's centre is the mean energy of the middle 80% of its filled states, over all its element's atoms, and its marks are the means around their 10% and 90% points. Its count includes its share of the bonds, so a formally empty shell has one too.", "Energies are from the Fermi level, and states are counted down to −12 eV, or −17 for Ga 4s and Ga 4p. A shell may have gaps between its marks, so its centre is a mean and needn't be a level. Weight in a distant band can pull a mark far out, and the centre too.", "Densities of states are of both spins, and are converged to about 5%, except beside narrow peaks and in dips. Those at the Fermi level are averaged over about 0.1 eV, so beside a steep edge they take in its tail.", "The rest of the states lies in shells that aren't named, such as most elements' outer s, or in no orbital, as between the atoms. Most metals' empty p shells aren't projected on, so their neighbours' counts and shares take in part of that weight.", "The remaining notes are on the crystal's structure and ground state.", "r²SCAN puts the magnetic metals Cr, Fe and Co too low in energy beside many of their compounds, so one that has been made can seem unstable, most of all where that element is among its competing phases.", "r²SCAN can give a metal moments that are too large, or that the real one lacks, and can choose the wrong order."], "values": {"filled_shells": {"Cu 3d": {"electrons_per_atom": 9.7, "centre_eV": -3.42, "lower_mark_eV": -4.7, "upper_mark_eV": -2.1}, "Fe 3d": {"electrons_per_atom": 6.8, "centre_eV": -2.62, "lower_mark_eV": -4.7, "upper_mark_eV": -0.6}, "Ga 4s": {"electrons_per_atom": 1.3, "centre_eV": -7.19, "lower_mark_eV": -9.9, "upper_mark_eV": -1.7}, "Ga 4p": {"electrons_per_atom": 2.7, "centre_eV": -4.11, "lower_mark_eV": -7.5, "upper_mark_eV": -0.9}}, "states_at_the_fermi_level_per_eV_per_atom": 0.5, "mean_states_per_eV_per_atom_in_ranges_from_the_fermi_level": {"−1.5 to 0 eV": 0.58, "−0.3 to 0 eV": 0.51, "0 to 0.3 eV": 0.41, "0 to 1.5 eV": 0.48}, "shares_at_the_fermi_level_percent": {"Fe 3d": 69, "Cu 3d": 13, "Ga 4p": 8, "Ga 4s": 2, "the rest": 9}, "states_at_the_fermi_level_per_eV_per_atom_of_its_element": {"Cu 3d": 0.13, "Fe 3d": 1.37, "Ga 4s": 0.046, "Ga 4p": 0.16}}, "structure": {"cell": {"a": 3.63, "c": 3.699}, "sites": [["Cu", "2e", 0, 0.5, 0.5], ["Fe", "1a", 0, 0, 0], ["Ga", "1c", 0.5, 0.5, 0]], "relaxed_in": "r²SCAN", "starting_structure": "a calculated one from the Alexandria database"}, "ground_state": {"method": "r²SCAN", "program": "our DFT code", "energy_above_hull_meV_per_atom": 89, "magnetic_order": "antiferromagnetic"}, "notes_on_the_results": {"notes": ["Within 1.5 eV of the Fermi level the density of states, per eV and atom and averaged over about 0.1 eV, is highest (0.79) at −0.95 eV. Within 1.5 eV of the Fermi level it is lowest (0.24) at +0.35 eV."]}, "run_times": {"this_property": ["Our DFT code, r²SCAN single point with density of states (8 atoms, 500 k-points, 2,916-point k-mesh for the density of states, spin-polarised): 20 s on 16 vCPUs (AMD EPYC)."]}}